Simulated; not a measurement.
{"formula": "NaSr2AcS4", "space_group": "P2/m", "property": "electric field gradients and quadrupole couplings", "method": {"name": "r²SCAN+rVV10", "program": "dft", "known_error": "In our tests on 74 crystals, 83 quadrupole couplings of various elements lay typically 10% from the measured ones, and within 25% four times in five, though small ones can be far off."}, "notes": ["The gradients are for atoms at rest. Vzz is the tensor's principal value of largest size. A coupling is the size of eQVzz/h, for the isotope's tabulated quadrupole moment Q (Stone, IAEA, INDC(NDS)-0833, 2021). A site's number counts its element's sites in the structure's order.", "We haven't compared a gradient at Ac with measurement, so the known error doesn't cover it.", "The values leave out spin–orbit coupling.", "The remaining notes are on the crystal's structure and ground state.", "The gap in r²SCAN+rVV10 is typically 20 to 30% too narrow, by our tests."], "structure": {"cell": {"a": 7.257, "b": 4.291, "c": 7.363, "beta": 108.87}, "sites": [["Na", "1a", 0, 0, 0], ["Sr", "1f", 0, 0.5, 0.5], ["Sr", "1g", 0.5, 0, 0.5], ["Ac", "1e", 0.5, 0.5, 0], ["S", "2m", 0.2508, 0, 0.7528], ["S", "2n", 0.256, 0.5, 0.2528]], "relaxed_in": "r²SCAN+rVV10", "starting_structure": "a calculated one from the Alexandria database"}, "values": {"sites": {"Na": {"Vzz_1e21_V_per_m2": 0.029, "asymmetry": 0.14, "Vzz_axis": "at 26° to its shortest bond (to S)", "isotope": "23Na", "quadrupole_coupling_size_MHz": 0.074, "highest_NQR_line_MHz": 0.037}, "Sr1": {"Vzz_1e21_V_per_m2": -2.83, "asymmetry": 0.05, "isotope": "87Sr", "quadrupole_coupling_size_MHz": 20.8, "highest_NQR_line_MHz": 3.47}, "Sr2": {"Vzz_1e21_V_per_m2": 1.55, "asymmetry": 0.44, "isotope": "87Sr", "quadrupole_coupling_size_MHz": 11.4, "highest_NQR_line_MHz": 1.87}, "Ac": {"Vzz_1e21_V_per_m2": -12.8, "asymmetry": 0.24}, "S1": {"Vzz_1e21_V_per_m2": -0.73, "asymmetry": 0.03, "isotope": "33S", "quadrupole_coupling_size_MHz": 1.22, "highest_NQR_line_MHz": 0.61}, "S2": {"Vzz_1e21_V_per_m2": -0.59, "asymmetry": 0.12, "isotope": "33S", "quadrupole_coupling_size_MHz": 0.991, "highest_NQR_line_MHz": 0.497}}}, "ground_state": {"method": "r²SCAN+rVV10", "program": "dft", "energy_above_hull_meV_per_atom": 21, "magnetic_order": "none"}, "run_times": {"this_property": ["r²SCAN+rVV10 single point with electric field gradients (8 atoms, 180 k-points): 28 s on 4 vCPUs (Intel Xeon)."]}}